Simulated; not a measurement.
{"formula": "SrNb(PO4)2", "space_group": "C2/m", "property": "orbital make-up of the electronic states", "method": {"name": "r²SCAN, with Löwdin's projections of the states", "program": "our DFT code", "known_error": "In our tests on 61 crystals, our DFT code and VASP agreed within 0.05 eV on a centre and 1 point on a share nine times in ten, but another choice of orbitals often changes a share by 10 to 60% of itself, and typically moves a centre by 0.1 eV, or by 0.3 for an early metal's d and 0.7 for a metal's p."}, "notes": ["Our DFT code projects the states on free atoms' orbitals, made orthogonal by Löwdin's method, and our own script averages over energy, so counts and shares are approximate.", "A shell's centre is the mean energy of the middle 80% of its filled states, over all its element's atoms, and its marks are the means around their 10% and 90% points. Its count includes its share of the bonds, so a formally empty shell has one too.", "What a shell has below the lowest energy that is counted, as in the 2s bands of N, O and F, is left out, so its count can be short.", "Energies are from the valence-band top, and states are counted down to −12 eV. A shell may have gaps between its marks, so its centre is a mean and needn't be a level. Weight in a distant band can pull a mark far out, and the centre too.", "The shares of the highest filled and the lowest empty state are means over any states that are degenerate with them. Those within 0.3 eV can differ, since a flatter band nearby can outweigh that state.", "The rest of the states lies in shells that aren't named, such as most elements' outer s, or in no orbital, as between the atoms. Most metals' empty p shells aren't projected on, so their neighbours' counts and shares take in part of that weight.", "The empty d shell of Sr is projected on for the shares, and not for the counts.", "The d shell of Sr is wide enough to take in part of the neighbours' states, so its weight in the filled states can be too high.", "The remaining notes are on the crystal's structure and ground state.", "r²SCAN can choose the wrong magnetic order, or give one to a crystal that really has none."], "caution": "The crystal's structure or ground state is in some doubt; see the notes after the results.", "values": {"filled_shells": {"Nb 4d": {"electrons_per_atom": 2.8, "centre_eV": -5.1, "lower_mark_eV": -10.0, "upper_mark_eV": 0.0}, "P 3p": {"electrons_per_atom": 1.0, "centre_eV": -7.83, "lower_mark_eV": -9.3, "upper_mark_eV": -5.1}, "O 2p": {"electrons_per_atom": 5.0, "centre_eV": -5.63, "lower_mark_eV": -9.1, "upper_mark_eV": -3.5}}, "shares_within_0.3_eV_of_the_valence_band_top_percent": {"Nb 4d": 78, "O 2p": 16, "P 3p": 1, "the rest": 5}, "shares_within_0.3_eV_of_the_conduction_band_bottom_percent": {"Nb 4d": 74, "O 2p": 18, "P 3p": 3, "the rest": 5}, "shares_of_the_highest_filled_state_percent": {"Nb 4d": 77, "O 2p": 17, "P 3p": 2, "the rest": 4}, "shares_of_the_lowest_empty_state_percent": {"Nb 4d": 73, "O 2p": 14, "P 3p": 5, "the rest": 8}}, "structure": {"cell": {"a": 8.212, "b": 5.306, "c": 7.539, "beta": 93.9}, "sites": [["Sr", "2a", 0, 0, 0], ["Nb", "2c", 0, 0, 0.5], ["P", "4i", 0.3657, 0, 0.7266], ["O", "4i", 0.2338, 0, 0.5688], ["O", "4i", 0.2976, 0, 0.9067], ["O", "8j", 0.0306, 0.2596, 0.2952]], "relaxed_in": "r²SCAN", "starting_structure": "a calculated one from the Alexandria database"}, "ground_state": {"method": "r²SCAN", "program": "our DFT code", "energy_above_hull_meV_per_atom": 33, "magnetic_order": "antiferromagnetic"}, "notes_on_the_results": {"notes": ["The remaining notes are on the crystal's structure and ground state.", "Without a U, the gap in r²SCAN of a compound with moments on an open d shell can be several times too narrow."]}, "run_times": {"this_property": ["Our DFT code, r²SCAN single point with density of states, 2 runs (24 atoms, 96 k-points, 672-point k-mesh for the density of states, spin-polarised): 1.8 to 2.6 min each on 16 vCPUs (AMD EPYC).", "Of these, the runs added for the analysis of the shells (methods run: r²SCAN) used 42 vCPU-minutes.", "Of these, the runs added for the analysis of the band edges (methods run: r²SCAN) used 29 vCPU-minutes.", "A calculation may also rest on runs that weren't added for it."]}}